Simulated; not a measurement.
{"formula": "CsNaTeCl6", "space_group": "P312", "property": "spin–orbit splittings at the band edges", "method": {"name": "r²SCAN with spin–orbit coupling", "program": "dft", "known_error": "In our tests on 11 semiconductors with no atom heavier than tellurium, r²SCAN's split-off energies were typically 5% under the measured ones (in Carrier and Wei, arXiv:cond-mat/0403409), while its gaps are usually too narrow, and its spin splittings have had only one test against measurement (Sakano et al., arXiv:1205.3005)."}, "notes": ["The bands, and so the gap, were made self-consistent with spin–orbit coupling, with no atom moved.", "Coordinates of k are in the reciprocal axes of the conventional cell.", "The remaining notes are on the crystal's structure and ground state.", "The gap of a halide in r²SCAN+rVV10 is typically 25 to 35% too narrow, by our tests.", "With spin–orbit coupling a gap in r²SCAN+rVV10 is usually too narrow, so it needn't be nearer the real one than the gap without."], "structure": {"cell": {"a": 6.929, "c": 7.557}, "sites": [["Cs", "1a", 0, 0, 0], ["Na", "1d", "1/3", "2/3", 0.5], ["Te", "1f", "2/3", "1/3", 0.5], ["Cl", "6l", 0.379, 0.0225, 0.697]], "relaxed_in": "r²SCAN+rVV10", "starting_structure": "a calculated one from the Alexandria database"}, "values": {"r²SCAN_gap_without_the_coupling_eV": 3.4, "r²SCAN_gap_with_the_coupling_eV": 3.04, "valence_top_at": "A", "conduction_bottom_at": "near k = (0.33, 0.33, 0.33)", "valence_spin_splitting_meV": 0, "valence_spin_splitting_coefficient_α_eV_Å": "under 0.05", "conduction_spin_splitting_meV": 180}, "ground_state": {"method": "r²SCAN+rVV10", "program": "dft", "energy_above_hull_meV_per_atom": 59, "magnetic_order": "none"}, "notes_on_the_results": {"notes": ["Without the coupling, neither edge is a threefold level that lies clear of the other bands, so no split-off energy is given.", "Spins at the valence edge: the band's two branches lie within 1 meV of each other. Near A they have no splitting that is linear in k, or one with a coefficient under 0.05 eV Å. The fit gives about 0.018, which is too small to be resolved here.", "Spins at the conduction edge: the band's two branches lie 185 meV apart, with their spins along [0 0 1]. The edge is a valley away from the k-points at which time reversal makes them meet, so it has no linear coefficient. Of such points the band comes nearest to the edge at A, 107 meV higher, near which its branches part by 2αk, with α of 0.15 eV Å across [0 0 1] and 0.08 along it."]}, "run_times": {"this_property": ["r²SCAN single point, 2 runs (9 atoms): 7 s (48 k-points) and 11 s (150 k-points) on 4 vCPUs (AMD EPYC).", "r²SCAN single point with band energies, 2 runs (9 atoms, 48 k-points): 10 s (bands at 23 k-points) and 13 s (bands at 34 k-points) on 4 vCPUs (AMD EPYC).", "r²SCAN+SOC single point with band energies (9 atoms, 48 k-points, with a search for the band edges over many further k-points): 12 s on 16 vCPUs (AMD EPYC).", "Together these used 5.9 vCPU-minutes."]}}